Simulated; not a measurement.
{"formula": "YRh4Ag", "space_group": "F-43m", "property": "electric field gradients and quadrupole couplings", "method": {"name": "r²SCAN", "program": "dft", "known_error": "In our tests on 74 crystals, 83 quadrupole couplings of various elements lay typically 10% from the measured ones, and within 25% four times in five, though small ones can be far off."}, "notes": ["The gradients are for atoms at rest. Vzz is the tensor's principal value of largest size."], "caution": "The crystal's structure or ground state is in some doubt; see the notes after the results.", "structure": {"cell": {"a": 7.368}, "sites": [["Y", "4a", 0, 0, 0], ["Rh", "16e", 0.6245, 0.6245, 0.6245], ["Ag", "4c", 0.25, 0.25, 0.25]], "relaxed_in": "r²SCAN", "starting_structure": "a calculated one from the Alexandria database"}, "values": {"sites": {"Y": {"Vzz_1e21_V_per_m2": 0.0}, "Rh": {"Vzz_1e21_V_per_m2": 2.35, "asymmetry": 0.0, "Vzz_axis": "along ⟨111⟩"}, "Ag": {"Vzz_1e21_V_per_m2": 0.0}}}, "ground_state": {"method": "r²SCAN", "program": "dft", "energy_above_hull_meV_per_atom": 81, "magnetic_order": "none", "kind_of_order_is_decided_in_this_method": false}, "notes_on_the_results": {"notes": ["Among the atoms of Rh, Vzz lies along 4 different directions.", "By Löwdin's projections, Rh's d orbitals hold 8.31 electrons, and dxy + dx²−y² − (dxz + dyz)/2 − dz² is +0.30, with z along the axis of Vzz. These counts move charge from anions to cations, so they compare only between sites with like neighbours, and to about 0.03 electron. A positive imbalance makes Vzz more positive, but uneven p orbitals, which aren't counted, often outweigh it.", "The remaining notes are on the crystal's structure and ground state.", "The magnetic order is undecided, since the lowest states are too close to rank with confidence."]}, "run_times": {"this_property": ["r²SCAN single point with electric field gradients, 2 runs (6 atoms): 20 s (12×12×12 k-mesh) and 37 s (16×16×16 k-mesh) on 4 vCPUs (Intel Xeon).", "r²SCAN single point (6 atoms, 1,024 k-points): 18 s on 4 vCPUs (Intel Xeon).", "Together these used 5.0 vCPU-minutes."]}}